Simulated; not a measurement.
{"formula": "PtS2", "space_group": "Fd-3m", "property": "phonon spectrum", "method": {"name": "harmonic phonons by finite displacements in r²SCAN", "program": "The DFT code for the forces and phonopy 4.13 for the interpolation, with our own scripts for the force constants and sums", "known_error": "In our tests of r²SCAN on insulators without moments, the highest optical frequency at Γ, without any longitudinal shift, was typically 1.3% from the measured one (91 crystals) and the entropy at 298 K 1.2% (62), with nine in ten within about 6 and 4%, but one soft polar mode was 30% too low."}, "notes": ["The force constants are from frozen waves at 3 distinct wavevectors, on a superlattice that is at least 14 Å across.", "The LO–TO splitting is from Born charges and ε∞ found by perturbation theory with r²SCAN.", "The sums over the modes are given whether or not the crystal survives to each temperature, and leave out anharmonicity and thermal expansion.", "An instability between the calculated wavevectors could be missed, as could a weak one to a uniform strain.", "The Debye temperature is that of a Debye spectrum with the same mean frequency, and can lie far from the usual one, which rests on the sound waves.", "The dispersion's lines are in the reciprocal axes of the conventional cell, and run from Γ up to the wave that doubles the primitive cell. A point with * is interpolated, which is least sure for the lowest branches, and can make a real mode imaginary. At ζ = 0 the longitudinal modes have their shift for that direction.", "The values leave out spin–orbit coupling.", "The remaining notes are on the crystal's structure and ground state.", "The gap in r²SCAN is typically 20 to 30% too narrow, by our tests."], "structure": {"origin_choice": 2, "cell": {"a": 10}, "sites": [["Pt", "16c", 0, 0, 0], ["S", "32e", 0.2385, 0.2385, 0.2385]], "relaxed_in": "r²SCAN", "starting_structure": "a calculated one from the Alexandria database"}, "values": {"has_imaginary_modes": false, "highest_frequency_cm-1": 366, "optical_frequencies_at_gamma_cm-1": [95, 95, 95, 163, 163, 163, 167, 167, 218, 282, 282, 282, 284, 284, 284, 296, 296, 315, 315, 315, 318, 318, 318, 322, 322, 322, 322, 322, 331, 348, 348, 348, 353], "frequencies_at_zone_boundary_cm-1": {"L": [44, 44, 84, 87, 96, 96, 136, 136, 151, 162, 162, 203, 285, 285, 289, 292, 292, 299, 299, 299, 305, 308, 308, 315, 315, 317, 320, 322, 322, 325, 328, 328, 353, 353, 356, 366], "X": [57, 57, 86, 86, 107, 107, 128, 128, 137, 137, 187, 187, 287, 287, 290, 290, 300, 300, 306, 306, 307, 307, 308, 308, 308, 308, 315, 315, 320, 320, 333, 333, 358, 358, 361, 361]}, "dispersion_cm-1": {"(ζ, 0, 0)": {"ζ = 0": [0, 0, 0, 95, 95, 95, 163, 163, 164, 167, 167, 218, 282, 282, 282, 284, 284, 284, 296, 296, 315, 315, 318, 318, 318, 322, 322, 322, 322, 322, 330, 331, 348, 348, 348, 353], "ζ = 1/2*": [38, 38, 54, 90, 90, 104, 149, 151, 151, 154, 170, 208, 284, 284, 285, 292, 292, 292, 295, 299, 310, 310, 315, 317, 317, 318, 319, 320, 320, 322, 327, 331, 353, 353, 357, 357], "ζ = 1": [57, 57, 86, 86, 107, 107, 128, 128, 137, 137, 187, 187, 287, 287, 290, 290, 300, 300, 306, 306, 307, 307, 308, 308, 308, 308, 315, 315, 320, 320, 333, 333, 358, 358, 361, 361]}, "(ζ, ζ, 0)": {"ζ = 0": [0, 0, 0, 95, 95, 95, 163, 163, 164, 167, 167, 218, 282, 282, 282, 284, 284, 284, 296, 296, 315, 315, 318, 318, 318, 322, 322, 322, 322, 322, 330, 331, 348, 348, 348, 353], "ζ = 1/2*": [43, 56, 73, 83, 96, 107, 123, 145, 155, 159, 165, 201, 285, 287, 288, 293, 293, 293, 297, 304, 306, 309, 310, 311, 315, 318, 320, 321, 324, 324, 326, 327, 353, 355, 360, 360], "ζ = 1": [57, 57, 86, 86, 107, 107, 128, 128, 137, 137, 187, 187, 287, 287, 290, 290, 300, 300, 306, 306, 307, 307, 308, 308, 308, 308, 315, 315, 320, 320, 333, 333, 358, 358, 361, 361]}, "(ζ, ζ, ζ)": {"ζ = 0": [0, 0, 0, 95, 95, 95, 163, 163, 164, 167, 167, 218, 282, 282, 282, 284, 284, 284, 296, 296, 315, 315, 318, 318, 318, 322, 322, 322, 322, 322, 330, 331, 348, 348, 348, 353], "ζ = 1/4*": [25, 25, 57, 90, 96, 96, 151, 151, 159, 163, 163, 211, 284, 284, 285, 289, 289, 289, 297, 297, 312, 312, 313, 318, 318, 320, 321, 321, 324, 324, 324, 326, 351, 351, 354, 359], "ζ = 1/2": [44, 44, 84, 87, 96, 96, 136, 136, 151, 162, 162, 203, 285, 285, 289, 292, 292, 299, 299, 299, 305, 308, 308, 315, 315, 317, 320, 322, 322, 325, 328, 328, 353, 353, 356, 366]}}, "density_of_states": {"bin_width_cm-1": 20, "percent_of_modes": [0, 1, 3, 3, 6, 4, 3, 6, 4, 2, 1, 0, 0, 0, 19, 23, 14, 9, 3]}, "mean_frequency_cm-1": 249, "mean_frequency_by_element_cm-1": {"Pt": 154, "S": 297}, "debye_temperature_of_the_mean_frequency_K": 479, "widest_gap_cm-1": 64, "branch_groups": [{"branches": 12, "range_cm-1": [0, 218], "kinetic_energy_percent": {"Pt": 82, "S": 18}}, {"branches": 20, "range_cm-1": [282, 333], "kinetic_energy_percent": {"S": 89, "Pt": 11}}, {"branches": 4, "range_cm-1": [348, 366], "kinetic_energy_percent": {"S": 99}}], "zero_point_energy_meV_per_atom": 46.4, "vibrational_free_energy_meV_per_atom": {"50 K": 46, "100 K": 44, "200 K": 31, "298 K": 9, "600 K": -97, "1000 K": -297}, "vibrational_entropy_J_per_K_mol_atoms": {"50 K": 2.3, "100 K": 6.9, "200 K": 17.1, "298 K": 25.3, "600 K": 41.5, "1000 K": 53.9}, "isochoric_heat_capacity_J_per_K_mol_atoms": {"50 K": 4.0, "100 K": 10.3, "200 K": 18.8, "298 K": 21.8, "600 K": 24.1, "1000 K": 24.6}, "isochoric_specific_heat_at_298_K_J_per_g_K": 0.252, "mean_on_site_force_constant_N_per_m": {"Pt": 354, "S": 175}, "rms_displacement_along_one_axis_at_298_K_Å": {"Pt": 0.074, "S": 0.086}, "rms_displacement_along_one_axis_at_0_K_Å": {"Pt": 0.028, "S": 0.046}}, "measured": ["Measured on PtS2 (P-3m1): heat capacity 21.97 J/(K·mol of atoms) (298.15 K, evaluated compilation).", "Measured on PtS2 (P-3m1): heat capacity 65.91 J/(mol K), or 21.97 J/(K·mol of atoms) (298.15 K, evaluated compilation).", "Measured on PtS2 (P-3m1): heat capacity 65.91 J/(mol K) (298.15 K, evaluated compilation).", "Measured on PtS2 (P-3m1): highest zone-centre phonon 343 cm⁻¹ (film, Raman).", "Measured on PtS2 (P-3m1): standard entropy 25 J/(K·mol of atoms) (single crystal, 298 K).", "Measured on PtS2 (P-3m1): standard entropy 74.68 J/(mol K) (298 K).", "Measured on PtS2 (P-3m1): standard entropy 24.89 J/(K·mol of atoms) (298 K)."], "ground_state": {"method": "r²SCAN", "program": "dft", "energy_above_hull_meV_per_atom": 0, "magnetic_order": "none"}, "notes_on_the_results": {"notes": ["The optical frequencies at Γ are without the shift of the longitudinal modes, which takes none above the highest.", "The zone's boundary is listed only where a wave doubles the cell. The softest mode there has 75% of its kinetic energy on Pt and 25% on S, and moves the atoms mostly across the wavevector. S moves furthest."]}, "run_times": {"this_property": ["r²SCAN single point (12 atoms, 128 k-points): 8 s on 4 vCPUs (AMD EPYC).", "r²SCAN single point, 12 runs: from 10 s (12 atoms, 128 k-points) to 24 s (24 atoms, 64 k-points) on 16 vCPUs (AMD EPYC), summing to 3.4 min.", "r²SCAN DFPT permittivity and Born charges with their ground state (12 atoms, 4×4×4 k-mesh, further k-points of its own for the field's response): 13 s on 16 vCPUs (AMD EPYC).", "phonopy, phonon spectrum and thermal properties from given force constants (12 atoms): 2 s on 4 vCPUs (AMD EPYC).", "phonopy, phonon density of states from given force constants (12 atoms): 2 s on 4 vCPUs (AMD EPYC).", "phonopy, phonon dispersion from given force constants (12 atoms): 2 s on 4 vCPUs (AMD EPYC).", "Together these used 59 vCPU-minutes."]}}